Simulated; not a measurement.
{"formula": "Tl3Pm2ErTe6", "space_group": "C2/m", "property": "Bader charges", "method": {"name": "r²SCAN+rVV10, with Bader's analysis of the density", "program": "our DFT code", "known_error": "In our tests on ten compounds of lanthanides with 4f in the core, our DFT code's charge on the lanthanide was 0.03 to 0.08 e higher than VASP's, and no other element's differed by more."}, "notes": ["A Bader charge is not an oxidation state: in a salt it's usually smaller, and in an alloy it also counts how the atoms share the space.", "Our own script averages the atoms' charges, and gives any maximum of the density on a bond between two like atoms of a non-metal or metalloid to those atoms.", "The values leave out spin–orbit coupling.", "The remaining notes are on the crystal's structure and ground state.", "Pm and Er are calculated as trivalent, with their 4f electrons held in the core, so those moments and levels are left out. Their PAW files are pslibrary's, regenerated with an added f projector that was set by agreement with VASP.", "Without spin–orbit coupling, a narrow gap in r²SCAN+rVV10 of a compound of Sb, Te, Hg or Tl can be too wide as well as too narrow.", "With spin–orbit coupling a gap in r²SCAN+rVV10 is usually too narrow, so it needn't be nearer the real one than the gap without.", "The ground state's values with spin–orbit coupling are our DFT code's without it, plus the changes that VASP finds in r²SCAN, since our DFT code can't add it with our PAW files that hold 4f electrons in the core."], "caution": "The crystal's structure or ground state is in some doubt; see the notes after the results.", "structure": {"cell": {"a": 7.723, "b": 13.374, "c": 8.481, "beta": 107.66}, "sites": [["Tl", "2a", 0, 0, 0], ["Tl", "4g", 0, 0.3304, 0], ["Pm", "4h", 0, 0.1662, 0.5], ["Er", "2d", 0, 0.5, 0.5], ["Te", "4i", 0.2487, 0, 0.7207], ["Te", "8j", 0.235, 0.3375, 0.7179]], "relaxed_in": "r²SCAN+rVV10", "starting_structure": "a calculated one from the Alexandria database"}, "values": {"mean_charges_e": {"Tl": 0.5, "Pm": 1.74, "Er": 1.78, "Te": -1.13}, "mean_basin_volumes_Å3": {"Tl": 32.0, "Pm": 20.8, "Er": 17.2, "Te": 43.8}}, "ground_state": {"method": "r²SCAN+rVV10", "program": "our DFT code", "energy_above_hull_meV_per_atom": 2, "magnetic_order_without_4f_moments": "none"}, "notes_on_the_results": {"notes": ["The remaining notes are on the crystal's structure and ground state.", "The ground state's band edges weren't searched for again with spin–orbit coupling, so its gap with that may be too wide."]}, "run_times": {"this_property": ["Our DFT code, r²SCAN+rVV10 single point with Bader charges (12 atoms, 100 k-points): 10 s on 16 vCPUs (AMD EPYC)."]}}